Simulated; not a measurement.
{"formula": "LaMgBi3", "space_group": "Pbcm", "property": "electric field gradients and quadrupole couplings", "method": {"name": "r²SCAN+rVV10", "program": "dft", "known_error": "In our tests on 74 crystals, 83 quadrupole couplings of various elements lay typically 10% from the measured ones, and within 25% four times in five, though small ones can be far off."}, "notes": ["The gradients are for atoms at rest. Vzz is the tensor's principal value of largest size. A coupling is the size of eQVzz/h, for the isotope's tabulated quadrupole moment Q (Stone, IAEA, INDC(NDS)-0833, 2021, and for Bi arXiv:2503.19488). A site's number counts its element's sites in the structure's order. The gradients are calculated with harder PAW data than usual, which can change the gradients at elements other than Bi by about a tenth.", "Spin–orbit coupling is left out, which can move the gradients at and beside Bi. In our tests it moved some heavy elements' by next to nothing, and Bi's in Bi₂Se₃ by over half."], "caution": "Some of these results are doubtful; see the notes after them.", "structure": {"cell": {"a": 14.09, "b": 6.457, "c": 6.596}, "sites": [["La", "4d", 0.1823, 0.0039, 0.25], ["Mg", "4c", 0.6063, 0.25, 0], ["Bi", "4c", 0.998, 0.25, 0], ["Bi", "4d", 0.2497, 0.4998, 0.25], ["Bi", "4d", 0.4221, 0.1747, 0.25]], "relaxed_in": "r²SCAN+rVV10", "starting_structure": "a calculated one from the Alexandria database"}, "values": {"sites": {"La": {"Vzz_1e21_V_per_m2": -1.73, "asymmetry": 0.56, "isotope": "139La", "quadrupole_coupling_size_MHz": 8.62, "highest_NQR_line_MHz": 1.79}, "Mg": {"Vzz_1e21_V_per_m2": 0.49, "asymmetry": 0.02, "isotope": "25Mg", "quadrupole_coupling_size_MHz": 2.37, "highest_NQR_line_MHz": 0.711}, "Bi1": {"Vzz_1e21_V_per_m2": -76.5, "asymmetry": 0.06, "Vzz_axis": "along a", "isotope": "209Bi", "quadrupole_coupling_size_MHz": 781, "highest_NQR_line_MHz": 130}, "Bi2": {"Vzz_1e21_V_per_m2": 65.8, "asymmetry": 0.15, "Vzz_axis": "at 67° to its shortest bond (to Mg)", "isotope": "209Bi", "quadrupole_coupling_size_MHz": 671, "highest_NQR_line_MHz": 112}, "Bi3": {"Vzz_1e21_V_per_m2": -51.8, "asymmetry": 0.22, "Vzz_axis": "at 38° to its shortest bond (to Mg)", "isotope": "209Bi", "quadrupole_coupling_size_MHz": 529, "highest_NQR_line_MHz": 87.8}}}, "ground_state": {"method": "r²SCAN+rVV10", "program": "dft", "energy_above_hull_meV_per_atom": 48, "magnetic_order": "none"}, "notes_on_the_results": {"notes": ["By Löwdin's projections, Bi1's p orbital along the axis of Vzz holds 1.34 electrons, and the two across it 1.00 each on average; Bi2's p orbital along the axis of Vzz holds 1.06 electrons, and the two across it 1.37 each on average; Bi3's p orbital along the axis of Vzz holds 1.43 electrons, and the two across it 1.15 each on average. These counts move charge from anions to cations, so they compare only between sites with like neighbours, and to about 0.03 electron. In our tests such counts followed large changes of a gradient, but not always those of about 10%.", "At La and Mg, a coarser mesh of k-points may change the gradient by up to a quarter, or by 0.04 × 10²¹ V/m² where it is small."]}, "run_times": {"this_property": ["r²SCAN+rVV10 single point with electric field gradients, 2 runs (20 atoms, 800 eV cutoff): 50 s (168 k-points) and 3.8 min (300 k-points) on 16 vCPUs.", "r²SCAN+rVV10 single point (20 atoms, 168 k-points): 24 s on 16 vCPUs (AMD EPYC).", "Together these used 81 vCPU-minutes."]}}